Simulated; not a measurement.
{"formula": "AgTaO(SeO3)2", "space_group": "Cmcm", "property": "spin–orbit splittings at the band edges", "method": {"name": "r²SCAN with spin–orbit coupling", "program": "dft", "known_error": "In our tests on 11 semiconductors with no atom heavier than tellurium, r²SCAN's split-off energies were typically 5% under the measured ones (in Carrier and Wei, arXiv:cond-mat/0403409), while its gaps are usually too narrow, and its spin splittings have had only one test against measurement (Sakano et al., arXiv:1205.3005)."}, "notes": ["The bands, and so the gap, were made self-consistent with spin–orbit coupling, with no atom moved.", "The crystal has an inversion, which with time reversal keeps every level twofold, so no band's spins are split.", "Coordinates of k are in the reciprocal axes of the conventional cell.", "The remaining notes are on the crystal's structure and ground state.", "r²SCAN+rVV10 puts Cu's and Ag's filled d levels too high, so such a compound's gap is typically 0.8 to 1.5 eV too narrow, and can close.", "With spin–orbit coupling a gap in r²SCAN+rVV10 is usually too narrow, so it needn't be nearer the real one than the gap without."], "structure": {"cell": {"a": 10.675, "b": 7.766, "c": 7.28}, "sites": [["Ag", "4a", 0, 0, 0], ["Ta", "4b", 0, 0.5, 0], ["Se", "8g", 0.2128, 0.2368, 0.25], ["O", "4c", 0, 0.5838, 0.25], ["O", "8g", 0.1469, 0.0425, 0.25], ["O", "16h", 0.1317, 0.3291, 0.0656]], "relaxed_in": "r²SCAN+rVV10", "starting_structure": "a measured one from the Crystallography Open Database"}, "values": {"r²SCAN_gap_without_the_coupling_eV": 2.52, "r²SCAN_gap_with_the_coupling_eV": 2.4, "valence_top_at": "zone-boundary point k = (0.5, 0.5, 0)", "conduction_bottom_at": "zone-boundary point k = (1, 0, 0)", "valence_spin_splitting_meV": 0, "valence_spin_splitting_coefficient_α_eV_Å": 0, "conduction_spin_splitting_meV": 0, "conduction_spin_splitting_coefficient_α_eV_Å": 0}, "measured": ["Measured: band gap 3.55 eV (powder, 295 K, diffuse reflectance)."], "ground_state": {"method": "r²SCAN+rVV10", "program": "dft", "energy_above_hull_meV_per_atom": 0, "magnetic_order": "none"}, "notes_on_the_results": {"notes": ["Without the coupling, neither edge is a threefold level that lies clear of the other bands, so no split-off energy is given."]}, "run_times": {"this_property": ["r²SCAN single point, 2 runs (22 atoms): 14 s (36 k-points) and 23 s (128 k-points) on 4 vCPUs (AMD EPYC).", "r²SCAN single point with band energies (22 atoms, 36 k-points, bands at 53 k-points): 12 s on 16 vCPUs (AMD EPYC).", "r²SCAN single point with band energies (22 atoms, 36 k-points, bands at 21 k-points): 20 s on 4 vCPUs (AMD EPYC).", "r²SCAN+SOC single point with band energies (22 atoms, 36 k-points, with a search for the band edges over many further k-points): 19 s on 16 vCPUs (AMD EPYC).", "Together these used 12 vCPU-minutes."]}}